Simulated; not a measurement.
{"formula": "Mg2GeO4", "space_group": "Fd-3m", "property": "point defect", "of": {"defect": "Ge on Mg's site"}, "method": {"name": "r²SCAN supercell at one k-point, searched from several starting structures in PBEsol, relaxed in VASP, given its energies by single points in our DFT code, corrected for its size, and set against HSE06's band edges", "program": "VASP 6.6.1 for the supercells' structures, with our DFT code for their energies, our DFT code for the band edges and the permittivity, and pydefect 0.10.1 for the correction", "known_error": "This sort of defect wasn't checked systematically, but donors' levels deeper than 0.1 eV were 0.4 eV from measured ones on average, and anion vacancies' 0.6 eV; formation energies were 0.5 eV off for Schottky and Frenkel pairs, nearly all in halides, and a like calculation of neutral oxygen vacancies was 0.8 eV off. All those tests but the oxygen vacancies' had VASP's energies for the supercells, and not our DFT code's. The cells weren't relaxed again in our DFT code, which would usually change the energies only slightly. A capture's relaxation and emission peak are more sensitive to that."}, "notes": ["Charges from +2 to 0 were calculated, in a supercell of 84 atoms whose images lie 10.1 Å apart. There, at one mean-value k-point, away from Γ, VASP relaxed eight defect structures with PBEsol, and then, with r²SCAN, the best at each charge that the defect held. A relaxation stops, often at its first step in the second functional, once it is predicted to gain under 4 meV more in the first or 8 meV in the second, and that gain is counted. One that runs out of steps may have up to 50 meV left. The size correction (after Kumagai and Oba) uses a static permittivity of 8.0.", "The remaining notes are on the crystal's structure and ground state.", "The measured crystal that matches it was made under high pressure, and may be only metastable at normal pressure.", "The gap in r²SCAN is typically 20 to 30% too narrow, by our tests."], "caution": "Some of these results are doubtful; see the notes after them.", "values": {"host_band_gap_eV": 5.22, "stable_charges": [2, 0], "further_charges_may_be_stable": true, "transition_levels": [{"charges": "+2/0", "above_valence_band_eV": 3.98, "below_conduction_band_eV": 1.24}], "formation_energy_with_fermi_level_at_valence_band_top_eV": {"+2": -5.31, "+1": -1.15, "0": 2.66}, "formation_energy_with_fermi_level_in_mid_gap_eV": -0.09, "growth_for_these_energies": {"favours_the_defect": "most", "chemical_potentials_from_elements_at_0_K_eV": {"Ge": 0.0, "Mg": -3.45}, "in_equilibrium_with": ["elemental Ge", "solid MgGeO₃ from the Materials Project"]}, "opposite_growth": {"chemical_potentials_from_elements_at_0_K_eV": {"Ge": -3.88, "Mg": -4.85}, "in_equilibrium_with": ["O₂ gas at 1000 K and 1 bar", "solid MgO from the Materials Project"], "adds_to_formation_energy_eV": 2.48}, "capture_of_a_carrier": {"charge_before": 0, "captures": "hole", "zero_phonon_line_eV": 3.82, "relaxation_energy_eV": 1.28, "mean_phonon_energy_meV": 66, "huang_rhys_factor": 19.6, "classical_barrier_to_nonradiative_capture_eV": 1.25, "emission_peak_if_radiative_eV": 2.53, "emission_width_at_300_K_eV": 0.74}}, "structure": {"origin_choice": 2, "cell": {"a": 8.248}, "sites": [["Mg", "16c", 0, 0, 0], ["Ge", "8b", 0.375, 0.375, 0.375], ["O", "32e", 0.2502, 0.2502, 0.2502]], "relaxed_in": "r²SCAN", "starting_structure": "a measured one from the Crystallography Open Database"}, "ground_state": {"method": "r²SCAN", "program": "our DFT code", "energy_above_hull_meV_per_atom": 0, "magnetic_order": "none"}, "notes_on_the_results": {"notes": ["Aligned by the mean electrostatic potential, HSE06's valence-band top lies 0.84 eV below r²SCAN's, and its conduction-band bottom 0.25 eV above r²SCAN's, whose gap is 4.13 eV with the supercell's settings. Unless it is said below, a deep level stays put while those edges move, so its depth changes by that edge's shift.", "The formation energies and levels are from single points in our DFT code with r²SCAN, at the same k-point, on the structures that VASP relaxed: the perfect cell's and the defect's at charges of +2, +1 and 0. The elements' energies are our DFT code's too, as the chemical potentials are. The structures, the spins, the orbitals that decide which states count and the relaxation that follows a capture are VASP's. So are r²SCAN's own gap and band edges above, and the energy by which the perfect crystal traps a carrier, which therefore compares only roughly with the energies here.", "The level (+2/0) takes more than one electron at once (negative U), and there the charge +1 lies 0.17 eV higher.", "At a charge of +2, it has 6 O at 1.93 Å, where Mg had 6 O at 2.06 Å. At a charge of 0, it has 6 O at 2.18 to 2.21 Å, where Mg had 6 O at 2.06 Å.", "At a charge of 0 the defect can capture a hole from the valence-band top, which frees 3.82 eV. The atoms then move, by 2.1 amu^½ Å in mass-weighted distance, and give 1.28 eV to phonons, so the emission peaks at 2.53 eV. Of that relaxation, 0.38 eV is the correction for the cell's size, mostly for the ions' polarisation beyond it. The motion and its forces are only those within the cell. By the forces that set off that motion, the phonons' mean energy is 66 meV, and so the Huang–Rhys factor is 20. That makes the band 0.68 eV wide at half its height in the cold, and 0.74 eV at 300 K. The two states' parabolas cross 1.3 eV up, which is the classical barrier to capture without light. Any error in HSE06's gap passes into these energies. This capture is at the level (+1/0), 3.82 eV above the valence-band top and 1.40 eV below the conduction-band bottom. That isn't among the levels above, since the state at a charge of +1 misses being stable by 0.17 eV where it comes nearest. In that state, with one unpaired electron and 32% of the atoms' spin on one Ge, it has 6 O at 2.02 Å, where Mg had 6 O at 2.06 Å. Stiff modes rule the phonons' mean energy, so the Huang–Rhys factor is a lower bound. The hole is taken from its band's edge, though by this method it first traps itself in this crystal, by 0.64 eV, which would lower the zero-phonon line by as much. In our tests in GaN, this method's emission peaks were 0.15 to 0.9 eV too low.", "No run was made at a negative charge, since the search stops where PBEsol shows no level of the defect's own for more electrons, so such a state isn't ruled out.", "O₂ is taken as no richer than at 1000 K and 1 bar, and all else is at 0 K. With the Fermi level less than 2.65 eV above the valence-band top its energy is below zero, so it would form until it had pushed the Fermi level back.", "Only the nearest neighbours are listed, so longer bonds may be left out. HSE06 often makes so wide a gap too narrow, by a few tenths of an eV or, in the widest, by over 2 eV, so levels may lie further from one edge or both than is given, and one just inside the true gap may be missed. The edges' error also passes into the formation energies of charged states, and of those with a shallow or localised carrier.", "The remaining notes are on the crystal's structure and ground state.", "Learned potentials relaxed some other structures of this formula and put them higher, and DFT didn't calculate them, so one may still be lower."]}, "run_times": {"this_property": ["Our DFT code, r²SCAN single point, 5 runs: from 2 s (14 atoms, 4×4×4 k-mesh) to 91 s (84 atoms, 1 k-point, spin-polarised, charged cell) on 4 vCPUs, summing to 3.1 min.", "Our DFT code, HSE06 single point (14 atoms, 4×4×4 k-mesh): 8 s on 16 vCPUs (AMD EPYC).", "Our DFT code, r²SCAN single point with band energies (14 atoms, 5×5×5 k-mesh, bands at 4 k-points): 2 s on 4 vCPUs (AMD EPYC).", "Our DFT code, r²SCAN DFPT Γ-point phonons, permittivity and Born charges with their ground state (14 atoms, 4×4×4 k-mesh, 4×4×4 k-mesh for the field's response in a reduced basis): 1.7 min on 16 vCPUs (Intel Xeon).", "pydefect, finite-size charge corrections, 8 runs: 1 to 2 s each on 4 vCPUs (Intel Xeon), summing to 15 s.", "Its runs, timed or not, include those on the perfect crystal, and any on an element, but not those behind its hull of competing phases."]}}